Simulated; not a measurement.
{"formula": "La3BSe6", "space_group": "Cmc2_1", "property": "band gap", "method": {"name": "HSE06, without phonons or spin–orbit coupling, but for the values that name the coupling", "program": "dft", "known_error": "In our tests on 150 semiconductors to which it gave 1 to 4 eV, HSE06 missed the measured gap by 0.3 eV on average, and was up to about 1 eV too narrow in ionic ones."}, "notes": ["HSE06's band edges were sought on its k-mesh, at points where the ground state's bands lie at or near their edges, and where its own levels pointed to a narrower gap. So a place that symmetry doesn't fix is usually taken from those bands, and is only rough.", "Coordinates of k are in the reciprocal axes of the conventional cell."], "structure": {"cell": {"a": 11.532, "b": 14.135, "c": 6.804}, "sites": [["La", "4a", 0, 0.1066, 0], ["La", "8b", 0.1825, 0.3983, 0.0835], ["B", "4a", 0, 0.3055, 0.6338], ["Se", "4a", 0, 0.2902, 0.3267], ["Se", "4a", 0, 0.4462, 0.7426], ["Se", "8b", 0.148, 0.2463, 0.7603], ["Se", "8b", 0.1601, 0.0258, 0.2945]], "relaxed_in": "r²SCAN+rVV10", "starting_structure": "a calculated one from the Alexandria database"}, "values": {"band_gap_eV": 2.26, "gap_type": "indirect, but nearly direct", "valence_top_at": "zone-boundary point k = (0, 1, 0)", "conduction_bottom_at": "near k = (0, 1, 0.24)", "least_direct_gap_eV": 2.28, "least_direct_gap_at": "zone-boundary point k = (0, 1, 0)", "band_gap_with_spin_orbit_eV": 2.25}, "ground_state": {"method": "r²SCAN+rVV10", "program": "dft", "energy_above_hull_meV_per_atom": 118, "band_gap_eV": 1.81, "magnetic_order": "none"}, "notes_on_the_results": {"notes": ["At their nearest, the two edges' k-points lie 0.22 Å⁻¹ apart.", "The gap with spin–orbit coupling is HSE06's, less the 0.01 eV that the coupling takes from the gap in r²SCAN on this structure."]}, "run_times": {"this_property": ["HSE06 single point with band energies (20 atoms, 16 k-points, bands at 3 k-points): 1.8 min on 16 vCPUs (Intel Xeon).", "r²SCAN single point, 2 runs (20 atoms): 29 s (16 k-points) and 80 s (80 k-points) on 4 vCPUs (Intel Xeon).", "r²SCAN single point with band energies, 2 runs (20 atoms, 16 k-points): 38 s (bands at 28 k-points) and 40 s (bands at 47 k-points) on 16 vCPUs (Intel Xeon).", "r²SCAN+SOC single point with band energies (20 atoms, 16 k-points, with a search for the band edges over many further k-points): 5.4 min on 16 vCPUs (Intel Xeon).", "Together these used 2.4 vCPU-hours.", "Of these, the runs added for a study of the band edges with spin–orbit coupling (methods run: r²SCAN, r²SCAN+SOC) used 1.9 vCPU-hours.", "A calculation may also rest on runs that weren't added for it."]}}